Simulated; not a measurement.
{"formula": "Ni3Pt", "space_group": "I4/mmm", "property": "phonon-limited electrical resistivity", "method": {"name": "Harmonic phonons and their coupling to each spin's electrons by linear response in PBEsol, without spin–orbit coupling, and then the Boltzmann equation with the spins held in the ground state's order, whose result our own script scales to the converged plasma energies", "program": "dft", "known_error": "It leaves out magnons and disorder of the spins, and in our tests it gave 0.24 to 0.79 times the measured resistivities of seven magnets that are ordered at 300 K, and Fe's current a polarisation of 21%, against 77% measured in a film (arXiv:2412.20531)."}, "notes": ["Ni and Pt are ordered here on sites with like surroundings, over which a real sample may mix them at random. The resistivity is the ordered model's. Scattering by disorder is left out, and can far outweigh the phonons', so the disordered alloy's may be many times higher.", "The mesh of phonons stands for a supercell 12 Å wide.", "The resistivity that is given without an axis is the inverse of the conductivity's mean over directions, any mean free path is a mean too, and each plasma energy a root mean square.", "The current is shared between the spins by Ziman's formula, as if only phonons scattered, and no collision flipped a spin.", "Magnons and disorder of the spins are left out. They add to the resistivity and mix the two spins' currents, the more so the nearer the ordering temperature is, which isn't calculated here. Spin–orbit coupling, which mixes the spins, is left out too, and may matter with Pt.", "A magnet's phonons are interpolated plainly, with no correction from the mesh for the Fermi surface, which can put λ a fifth or more off.", "These numbers are for spins that are held in order, which can itself make directions differ. If the real crystal orders only below 300 K, or not at all, then at 300 K its current isn't polarised, and any disordered moments may scatter more than the phonons do.", "It's in PBEsol since we don't run r²SCAN's linear response on magnets.", "The remaining notes are on the crystal's structure and ground state.", "r²SCAN can give a metal moments that are too large, or that the real one lacks, and can choose the wrong order."], "caution": "Some of these results are doubtful; see the notes after them.", "values": {"resistivity_300K_microohm_cm": 3.7, "resistivity_by_axis_300K_microohm_cm": {"a": 3.5, "c": 4.0}, "current_weighted_mean_free_path_300K_nm": 39, "currents_spin_polarisation_towards_the_majority_percent": 69, "largest_size_of_that_polarisation_along_any_direction_percent": 75, "carriers_by_spin": {"majority": {"plasma_energy_eV": 4.4, "states_at_fermi_level_per_eV_per_atom": 0.22, "electron_phonon_coupling_lambda": 0.083, "transport_electron_phonon_coupling": 0.083}, "minority": {"plasma_energy_eV": 3.9, "states_at_fermi_level_per_eV_per_atom": 1.18, "electron_phonon_coupling_lambda": 0.32, "transport_electron_phonon_coupling": 0.35}}}, "structure": {"cell": {"a": 3.629, "c": 7.211}, "sites": [["Ni", "2a", 0, 0, 0], ["Ni", "4d", 0, 0.5, 0.25], ["Pt", "2b", 0, 0, 0.5]], "relaxed_in": "r²SCAN", "starting_structure": "a calculated one from the Materials Project"}, "ground_state": {"method": "r²SCAN", "program": "dft", "energy_above_hull_meV_per_atom": 0, "magnetic_order": "ferromagnetic"}, "notes_on_the_results": {"notes": ["The values aren't for the structure given, but for the one to which it relaxes again in PBEsol, where its volume is 1.8% smaller. The moments within its atoms' spheres are 19% below the ground state's, and its net moment is 2.35 μB per formula unit, against the ground state's 2.79.", "Any mean free path isn't scaled to the converged plasma energies, and its convergence wasn't checked. With an eighth of the points on the mesh for the Fermi surface, the resistivity differs by up to 4%. For any spin that carries much of the current, the full mesh's density of states is within 3% of the converged one. The phonons' own mesh wasn't refined. At q = (0.5, 0, 0.5) in the reciprocal axes of the cell that is given, where a distortion would double the primitive cell, the phonons are merely interpolated, so an instability there could be missed."]}, "run_times": {"this_property": ["PBEsol single point (4 atoms, 200 k-points, spin-polarised): 5 s on 4 vCPUs (AMD EPYC).", "PBEsol relaxation (4 atoms, 800 k-points, spin-polarised, 5 steps): 11 s on 4 vCPUs (AMD EPYC).", "PBEsol relaxation (4 atoms, 4,500 k-points, spin-polarised, 4 steps): 13 s on 16 vCPUs (AMD EPYC).", "PBEsol DFPT electron–phonon coupling with its ground state and Boltzmann resistivity (4 atoms, 864 k-points, 32-point q-mesh, 16,384-point fine k- and q-mesh, spin-polarised): 18 min on 60 vCPUs (Intel Xeon).", "Together these used 18 vCPU-hours."]}}